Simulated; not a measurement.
{"formula": "CrIrO4", "space_group": "Cmmm", "property": "orbital make-up of the electronic states", "method": {"name": "r²SCAN+U (U = 1 eV on Cr), with Löwdin's projections of the states", "program": "our DFT code", "known_error": "In our tests on eleven compounds of Cr to Ni, VASP's U, which acts on other orbitals than our DFT code's, gave the d states 1 to 9 points more of the valence edge, in one made the lowest empty state another band's, and moved the d states' centre up by up to 0.4 eV and the anion's p down by up to 0.6 in the five where those were compared, while another choice of orbitals often changes a share by 10 to 60% of itself."}, "notes": ["Our DFT code projects the states on free atoms' orbitals, made orthogonal by Löwdin's method, and our own script averages over energy, so counts and shares are approximate.", "A shell's centre is the mean energy of the middle 80% of its filled states, over all its element's atoms, and its marks are the means around their 10% and 90% points. Its count includes its share of the bonds, so a formally empty shell has one too.", "What a shell has below the lowest energy that is counted, as in the 2s bands of N, O and F, is left out, so its count can be short.", "Energies are from the Fermi level, and states are counted down to −12 eV. A shell may have gaps between its marks, so its centre is a mean and needn't be a level. Weight in a distant band can pull a mark far out, and the centre too.", "The U lowers the filled states of the shell that it acts on and raises the empty ones, so these figures depend on its size.", "Densities of states are of both spins, and are converged to about 5%, except beside narrow peaks and in dips. Those at the Fermi level are averaged over about 0.1 eV, so beside a steep edge they take in its tail.", "The rest of the states lies in shells that aren't named, such as most elements' outer s, or in no orbital, as between the atoms. Most metals' empty p shells aren't projected on, so their neighbours' counts and shares take in part of that weight.", "These states are calculated without spin–orbit coupling, which would split Ir 5d.", "The remaining notes are on the crystal's structure and ground state.", "The magnetic orders were compared without spin–orbit coupling, which is strong on Ir, and can change which is lowest.", "r²SCAN+U can choose the wrong magnetic order, or give one to a crystal that really has none."], "caution": "The crystal's structure or ground state is in some doubt; see the notes after the results.", "structure": {"cell": {"a": 6.291, "b": 6.351, "c": 3.068}, "sites": [["Cr", "2a", 0, 0, 0], ["Ir", "2c", 0.5, 0, 0.5], ["O", "4h", 0.1936, 0, 0.5], ["O", "4i", 0, 0.3057, 0]], "relaxed_in": "r²SCAN+U (U = 1 eV on Cr)", "starting_structure": "a calculated one from the Materials Project"}, "values": {"filled_shells": {"Cr 3d": {"electrons_per_atom": 4.0, "centre_eV": -2.9, "lower_mark_eV": -6.6, "upper_mark_eV": -0.8}, "Ir 5d": {"electrons_per_atom": 6.5, "centre_eV": -3.87, "lower_mark_eV": -7.6, "upper_mark_eV": -0.6}, "O 2p": {"electrons_per_atom": 4.9, "centre_eV": -4.46, "lower_mark_eV": -7.4, "upper_mark_eV": -1.5}}, "states_at_the_fermi_level_per_eV_per_atom": 0.36, "mean_states_per_eV_per_atom_in_ranges_from_the_fermi_level": {"−1.5 to 0 eV": 0.67, "−0.3 to 0 eV": 0.41, "0 to 0.3 eV": 0.26, "0 to 1.5 eV": 0.22}, "shares_at_the_fermi_level_percent": {"O 2p": 45, "Ir 5d": 35, "Cr 3d": 17, "the rest": 2}, "states_at_the_fermi_level_per_eV_per_atom_of_its_element": {"Cr 3d": 0.37, "Ir 5d": 0.76, "O 2p": 0.25}}, "ground_state": {"method": "r²SCAN+U", "program": "our DFT code", "energy_above_hull_meV_per_atom": 0, "magnetic_order": "ferrimagnetic", "kind_of_order_is_decided_in_this_method": false}, "notes_on_the_results": {"notes": ["Within 1.5 eV of the Fermi level the density of states, per eV and atom and averaged over about 0.1 eV, is highest (0.93) at −1.25 eV. It stays above half of that from −1.73 to −0.58 eV, which reaches beyond those 1.5 eV. Within 1.5 eV of the Fermi level it is lowest (0.055) at the upper end of that range.", "The remaining notes are on the crystal's structure and ground state.", "The magnetic order is undecided, since the lowest states are too close to rank with confidence.", "The electrons with a U may settle in several states, and this is the lowest that a search found in this cell.", "The crystal comes out as a metal with its U, which suits insulators: a U favours moments, and an order of charges or orbitals that would open a gap can be missed."]}, "run_times": {"this_property": ["Our DFT code, r²SCAN+U single point with density of states (6 atoms, 768 k-points, 4,725-point k-mesh for the density of states, spin-polarised): 21 s on 16 vCPUs (AMD EPYC)."]}}